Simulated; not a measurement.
{"formula": "VSbO5", "space_group": "C2/c", "property": "phonon spectrum", "method": {"name": "harmonic phonons by finite displacements in r²SCAN", "program": "The DFT code for the forces and phonopy 4.13 for the interpolation, with our own scripts for the force constants and sums", "known_error": "In our tests of r²SCAN on insulators without moments, the highest optical frequency at Γ, without any longitudinal shift, was typically 1.3% from the measured one (91 crystals) and the entropy at 298 K 1.2% (62), with nine in ten within about 6 and 4%, but one soft polar mode was 30% too low."}, "notes": ["The force constants are from frozen waves at 6 distinct wavevectors, on a superlattice that is at least 11 Å across.", "The LO–TO splitting is from Born charges and ε∞ found by perturbation theory with r²SCAN.", "The optical frequencies at Γ are without the shift of the longitudinal modes.", "The sums over the modes are given whether or not the crystal survives to each temperature, and leave out anharmonicity and thermal expansion.", "An instability between the calculated wavevectors could be missed, as could a weak one to a uniform strain.", "The Debye temperature is that of a Debye spectrum with the same mean frequency, and can lie far from the usual one, which rests on the sound waves.", "A negative frequency is an imaginary one.", "Wavevectors q are in the reciprocal axes of the conventional cell. After ≡ comes the shortest equivalent one.", "The values leave out spin–orbit coupling.", "The remaining notes are on the crystal's structure and ground state.", "In our tests on thirteen oxides of pentavalent V, the gap in r²SCAN was from 13% narrower than the measured one to 30% wider, and more often wider."], "caution": "Some of these results are doubtful; see the notes after them.", "structure": {"cell": {"a": 7.085, "b": 8.637, "c": 7.204, "beta": 113.9}, "sites": [["V", "4e", 0, 0.3366, 0.25], ["Sb", "4a", 0, 0, 0], ["O", "4e", 0, 0.9219, 0.25], ["O", "8f", 0.0769, 0.2147, 0.1091], ["O", "8f", 0.202, 0.4481, 0.406]], "relaxed_in": "r²SCAN", "starting_structure": "a calculated one, made by putting other elements into a structure from the Materials Project or the Crystallography Open Database and relaxing it with the learned potential PET-OMat"}, "values": {"has_imaginary_modes": false, "highest_frequency_cm-1": 1002, "optical_frequencies_at_gamma_cm-1": [29, 104, 107, 123, 131, 180, 200, 205, 220, 236, 240, 241, 254, 290, 296, 317, 318, 325, 341, 380, 409, 416, 421, 431, 447, 453, 458, 464, 484, 699, 775, 777, 795, 829, 834, 835, 937, 947, 960], "highest_longitudinal_frequency_at_gamma_cm-1": 1002, "frequencies_at_zone_boundary_cm-1": {"q = (1/2, 1/2, 0)": [46, 62, 90, 97, 115, 142, 156, 160, 172, 181, 208, 219, 228, 236, 252, 266, 267, 290, 307, 316, 340, 347, 376, 399, 424, 429, 431, 436, 461, 463, 476, 489, 705, 774, 796, 833, 838, 842, 898, 946, 946, 1001], "q = (1/2, 1/2, 1/2)": [47, 60, 72, 113, 133, 151, 155, 172, 178, 198, 203, 212, 220, 224, 248, 280, 282, 291, 293, 321, 330, 332, 397, 402, 413, 418, 434, 437, 457, 460, 472, 480, 751, 770, 781, 812, 828, 836, 911, 932, 957, 989], "q = (1, 0, 0) ≡ (0, 1, 0)": [60, 82, 113, 114, 133, 146, 162, 174, 192, 205, 225, 232, 238, 239, 241, 241, 248, 270, 297, 318, 324, 351, 370, 395, 422, 433, 442, 445, 456, 463, 464, 482, 700, 766, 794, 832, 847, 858, 925, 935, 949, 990], "q = (0, 0, 1/2)": [66, 66, 85, 85, 110, 110, 146, 146, 180, 180, 209, 209, 218, 218, 259, 259, 310, 310, 332, 332, 338, 338, 401, 401, 413, 413, 430, 430, 450, 450, 478, 478, 767, 767, 774, 774, 829, 829, 940, 940, 968, 968], "q = (1, 0, 1/2) ≡ (0, 1, 1/2)": [84, 84, 132, 132, 166, 166, 170, 170, 184, 184, 195, 195, 243, 243, 249, 249, 271, 271, 294, 294, 334, 334, 408, 408, 419, 419, 428, 428, 457, 457, 474, 474, 751, 751, 798, 798, 849, 849, 931, 931, 972, 972]}, "dispersion_cm-1": {"(ζ, 0, 0)": {"ζ = 0": [0, 0, 0, 29, 104, 107, 123, 131, 181, 200, 207, 220, 237, 240, 254, 274, 290, 296, 318, 325, 341, 358, 380, 409, 416, 421, 447, 450, 453, 458, 467, 484, 699, 775, 777, 795, 830, 834, 937, 947, 960, 999], "ζ = 1/2*": [41, 64, 107, 116, 124, 124, 141, 155, 170, 173, 207, 213, 229, 235, 253, 278, 278, 293, 309, 320, 329, 347, 379, 401, 403, 424, 438, 454, 458, 468, 469, 479, 709, 793, 801, 809, 837, 839, 915, 940, 952, 990], "ζ = 1": [60, 82, 113, 114, 133, 146, 162, 174, 192, 205, 225, 232, 238, 239, 241, 241, 248, 270, 297, 318, 324, 351, 370, 395, 422, 433, 442, 445, 456, 463, 464, 482, 700, 766, 794, 832, 847, 858, 925, 935, 949, 990]}, "(0, ζ, 0)": {"ζ = 0": [0, 0, 0, 29, 104, 107, 123, 131, 180, 200, 205, 222, 236, 241, 254, 277, 296, 300, 317, 318, 325, 349, 380, 409, 416, 425, 431, 447, 458, 464, 473, 498, 699, 775, 777, 795, 829, 835, 933, 947, 960, 989], "ζ = 1/2*": [-23, 51, 79, 84, 114, 143, 148, 171, 172, 190, 206, 225, 235, 240, 249, 266, 276, 290, 312, 321, 333, 340, 377, 400, 420, 429, 434, 436, 457, 471, 473, 485, 699, 768, 795, 814, 830, 849, 926, 945, 955, 990], "ζ = 1": [60, 82, 113, 114, 133, 146, 162, 174, 192, 205, 225, 232, 238, 239, 241, 241, 248, 270, 297, 318, 324, 351, 370, 395, 422, 433, 442, 445, 456, 463, 464, 482, 700, 766, 794, 832, 847, 858, 925, 935, 949, 990]}, "(0, 0, ζ)": {"ζ = 0": [0, 0, 0, 29, 106, 107, 123, 131, 189, 200, 205, 220, 238, 240, 254, 281, 290, 296, 318, 325, 341, 341, 380, 409, 416, 421, 431, 447, 453, 458, 466, 484, 699, 775, 777, 814, 829, 834, 937, 947, 960, 967], "ζ = 1/4*": [33, 52, 57, 81, 103, 122, 126, 127, 183, 192, 207, 218, 222, 233, 257, 272, 292, 313, 323, 323, 341, 342, 387, 408, 411, 417, 434, 441, 449, 454, 471, 482, 720, 775, 776, 807, 824, 834, 938, 943, 963, 970], "ζ = 1/2": [66, 66, 85, 85, 110, 110, 146, 146, 180, 180, 209, 209, 218, 218, 259, 259, 310, 310, 332, 332, 338, 338, 401, 401, 413, 413, 430, 430, 450, 450, 478, 478, 767, 767, 774, 774, 829, 829, 940, 940, 968, 968]}}, "density_of_states": {"bin_width_cm-1": 100, "percent_of_modes": [7, 17, 18, 12, 21, 0, 0, 7, 7, 9, 0]}, "mean_frequency_cm-1": 416, "mean_frequency_by_element_cm-1": {"V": 430, "Sb": 229, "O": 450}, "debye_temperature_of_the_mean_frequency_K": 798, "widest_gap_cm-1": 201, "branch_groups": [{"branches": 22, "range_cm-1": [0, 363], "kinetic_energy_percent": {"O": 65, "Sb": 22, "V": 13}}, {"branches": 10, "range_cm-1": [370, 498], "kinetic_energy_percent": {"O": 76, "V": 13, "Sb": 10}}, {"branches": 6, "range_cm-1": [699, 858], "kinetic_energy_percent": {"O": 76, "V": 22}}, {"branches": 4, "range_cm-1": [898, 1002], "kinetic_energy_percent": {"O": 90}}], "zero_point_energy_meV_per_atom": 77.3, "vibrational_free_energy_meV_per_atom": {"50 K": 77, "100 K": 76, "200 K": 67, "298 K": 51, "600 K": -30, "1000 K": -192}, "vibrational_entropy_J_per_K_mol_atoms": {"50 K": 1.4, "100 K": 4.7, "200 K": 12.0, "298 K": 18.4, "600 K": 32.6, "1000 K": 44.5}, "isochoric_heat_capacity_J_per_K_mol_atoms": {"50 K": 2.7, "100 K": 7.3, "200 K": 14.0, "298 K": 17.8, "600 K": 22.4, "1000 K": 23.9}, "isochoric_specific_heat_at_298_K_J_per_g_K": 0.492, "mean_on_site_force_constant_N_per_m": {"V": 798, "Sb": 554, "O": 263}, "rms_displacement_along_one_axis_at_298_K_Å": null, "rms_displacement_along_one_axis_at_0_K_Å": null, "rms_displacement_by_axis_at_298_K_Å": null}, "ground_state": {"method": "r²SCAN", "program": "dft", "energy_above_hull_meV_per_atom": 0, "magnetic_order": "none"}, "notes_on_the_results": {"notes": ["No mode is imaginary at the wavevectors that were calculated. Between them the interpolation dips to 37i cm⁻¹ in a few modes, which is probably its own error. Calculated directly at q = (0, 2/5, 0), where it gave 34i, the lowest mode is 29 cm⁻¹.", "The zone's boundary is listed only where a wave doubles the cell. The softest mode there has 56% of its kinetic energy on Sb and 34% on O.", "The displacements are unsettled and may be far off, and the sums at 50 to 200 K are less sure than the rest, since they rest on the longest waves, which the interpolation makes too soft.", "The dispersion's lines are in the reciprocal axes of the conventional cell, and run from Γ up to the wave that doubles the primitive cell. A point with * is interpolated, which is least sure for the lowest branches, and can make a real mode imaginary. At ζ = 0 the longitudinal modes have their shift for that direction. Here the interpolation may well make the lowest modes too soft."]}, "run_times": {"this_property": ["r²SCAN single point, 2 runs (14 atoms): 22 s (128 k-points) and 22 s (150 k-points) on 4 vCPUs (AMD EPYC).", "r²SCAN single point, 119 runs: from 9 s (14 atoms, 128 k-points) to 97 s (70 atoms, 30 k-points) on 16 vCPUs, summing to 45 min.", "r²SCAN DFPT permittivity and Born charges with their ground state (14 atoms, 100 k-points, further k-points of its own for the field's response): 13 s on 16 vCPUs (Intel Xeon).", "phonopy, phonon spectrum and thermal properties from given force constants (14 atoms): 3 s on 4 vCPUs (AMD EPYC).", "phonopy, phonon density of states from given force constants (14 atoms): 2 s on 4 vCPUs (AMD EPYC).", "phonopy, phonon dispersion from given force constants (14 atoms): 2 s on 4 vCPUs (AMD EPYC).", "Together these used 12 vCPU-hours."]}}